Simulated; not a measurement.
{"title": "A matched pair for the selective deposition of HfO₂: Hf(MeCp)₂Me(OMe), with no inhibitor, on Cu(111) and on H-terminated SiC", "precursor": "Hf(MeCp)₂Me(OMe) [methoxo(methyl)bis(methylcyclopentadienyl)hafnium]", "series": ["Selective deposition: each precursor, with no inhibitor, on two surfaces. The first is bare Cu(111), and the second is 4H-SiC(0001), with one H on each top Si atom", "Selective deposition: Hf(MeCp)₂Me(OMe) [methoxo(methyl)bis(methylcyclopentadienyl)hafnium], with no inhibitor, on two surfaces. The first is bare Cu(111), and the second is each member in turn"], "method": "Plane-wave PAW DFT, on periodic slabs. Learned potentials quenched any glass and proposed the poses and paths, and r²SCAN+rVV10 refined the lowest, so it gives the structures, bond lengths and charges. The other functionals' energies are single points on those structures, with hybrids only where the slab has a gap. A lower pose or path may exist, and only a few sorts of first reaction were searched.", "known_errors": "Such calculations failed our test of whether they predict a measured selectivity. A kinetic rule, which we fixed beforehand, turned their energies into a call of growth on one surface, on the other, or with no selectivity. It was right for 22 of 50 published cases (44%), where always saying “no selectivity” is right for 25. Of the 25 selective cases it got 6 and had 3 backwards, and it called 9 of the other 25 selective. Where all the functionals agreed it was right for 19 of 38. On 24 further cases it got 11, as does that same guess. This tests the slabs, the energies and that rule together, and says nothing of any one energy's accuracy. The simpler comparisons of rates that are given here weren't tested themselves, and neither they nor the methods' agreement should be read as a forecast of whether or where a film grows. Each surface is one small, ideal patch, which is taken to stay as it is. A rate is that of the most reactive site that was found, however scarce, so a face with few such sites can seem as reactive as one with many. Steps, grain boundaries, dirt, later reactions, the precursor's decomposition in the gas and the growth of nuclei are left out, so a ratio of first steps' rates isn't a film's selectivity. This method's transition states missed our check against measurements: r²SCAN+rVV10 put 18 of 19, mostly of small molecules on silicon and metals, lower against the gas than experiments do, and was off by 0.38 eV on average (76% of their mean size, or 3.7 decades in a rate at 250 °C), and rev-vdW-DF2 by 0.30 eV (59%). A second check judged r²SCAN+rVV10's mean errors by pass marks that we fixed beforehand. Its measurements are mostly of small molecules, and its desorptions mostly of weakly bound ones, near 200 K. The 55 free-energy barriers to desorption from metals were 22% off, mostly too high, which passes, but is no better than guessing one value for all (rev-vdW-DF2 was 30% off, mostly too low, and misses). Without Au and Ag r²SCAN+rVV10's error is 32%, which would miss. The 31 on bare oxides and graphite were 18% off, which passes (rev-vdW-DF2 was 29% off, and misses). The 20 prefactors of desorption were 1.5 decades off, mostly too high, which only just passes, but is no better than guessing one value for all. The 16 free-energy barriers to a first reaction on metals were 26% off, mostly too low, which misses (rev-vdW-DF2 was 26% off, mostly too low, and misses). The 14 free-energy barriers to a layer's decomposition on metals were 51% off, mostly too high, which misses, and is no better than guessing one value for all (rev-vdW-DF2 was 50% off, and misses). The worst was four times too high, in a perfect layer that left its fragments no free site, and 3 more layers gave no value. The 10 chances that a precursor reacts at a collision were 4.2 decades off, too high in 8, which misses, and is no better than guessing one value for all (rev-vdW-DF2 was 4.0 decades off, too high in 8, and misses). About half of those references are our estimates from the dose that saturates a face, whereas the calculation is for its best site. The 12 chances that H₂ or CH₄ reacts at a collision with a metal were 1.6 decades off, too high in 12, which passes (rev-vdW-DF2 was 1.0 decades off, too high in 10, and passes). The 43 full layers' densities were 27% off, which misses. On metals the outcome was right for 42 of 43 molecules that react on heating, and 18 of 27 that leave whole, which misses. Another 5 of its slowest cases hadn't ended. No rate was checked for a precursor of Mo, Ru or Hf, on a native oxide, or for any precursor on a layer.", "definitions": "Energies are electronic ones, in eV, with no zero-point term. A binding energy, a top and a reaction energy count from the surface and the molecule apart, and are negative where they lie lower. A reaction's top is its highest saddle, or what stands in for one, and its products may lie higher still. Its barrier is that top above the whole molecule's bound state, as it's given. No barrier was searched between that state and the gas or a path's start, so the desorption barrier is taken as the binding's size. A reaction's values are those of the site where its path was followed, and its product may lie lower at another. A table of the fastest reaction's rates takes each method's own fastest at each temperature. A star marks what is bound to the surface, and ·H a molecule or ligand that has taken up a hydrogen.", "rates": {"about": "Rates are by transition-state theory, from each named method's energies on r²SCAN+rVV10's structures, with a value for each temperature. The spread is the range of the methods' logarithms. rev-vdW-DF2 and optB88-vdW are close kin, so their agreement shows little. Gases are ideal, with their translation, rigid rotation, symmetry number and spin. Calculated vibrations are r²SCAN+rVV10's harmonic ones, of the whole molecule and of the surface's light atoms that it engages. A small imaginary one counts as real, and any under 50 cm⁻¹ is raised to that. Estimated vibrations come from a rule of ours, which turns a gas's rigid motions into soft vibrations and is fitted to calculated ones, so their prefactors are only typical ones. On 919 calculated states, most of them outside that fit, it misses the free energy's thermal part by 12% on average (about 13-fold in a rate at 280 °C), and by far more with bulky ligands, so it's shifted to match a like calculated state where there is one. Every site is taken to cover 0.2 nm², to match the calculated one, to ignore its neighbours and to trap each molecule that strikes it while it's empty. Desorption follows from that by detailed balance. “At once” marks a constant over kT/h, about 10¹³ s⁻¹, where this theory fails and no spread is given. A reaction's rate is how fast an unreacted site is converted for good, if that were its only reaction. A product can fall back until its by-product leaves, or until a further step uses it up, which is assumed to take a second. Only the time that a site spends unreacted is counted, so a rate can exceed that step's. An H atom that splits off an arriving molecule on a metal is assumed not to return. The rate includes the wait for a molecule, so it can't exceed the collisions, and methods that all reach that limit may still differ on the barrier. Tunnelling, other conformers and a weakly bound molecule's free gliding are left out, so the spread isn't the whole error. These are single steps on an ideal face, and not rates of growth.", "celsius": [150, 250, 350], "pressures_Pa": {"precursor": 10}}, "surfaces": {"Cu(111)": {"is": "bare Cu(111)", "work_function_eV": {"r²SCAN+rVV10": 4.94}}, "H-terminated SiC": {"is": "4H-SiC(0001), with one H on each top Si atom", "note": "It ends on a hexagonally stacked bilayer, which is one of this polytype's two sorts of terrace.", "slab's_band_edges_from_the_vacuum_eV": {"r²SCAN+rVV10": {"highest_filled": -6.14, "lowest_empty": -3.3}, "HSE06-D3(BJ)": {"highest_filled": -6.51, "lowest_empty": -3.08}}}}, "precursor_on_the_clean_surfaces": {"Cu(111)": {"cell": "1.48 nm², 108 atoms before the gas, 3×3 k-points and 540 eV", "whole_molecule": {"held_by": "no bond or hydrogen bond, going by distances", "shortest_distances_Å": {"its H to the face's Cu": 1.98}, "bader_charge_of_the_bound_molecule_e": 0.03, "binding_energy_eV": {"r²SCAN+rVV10": -1.19, "rev-vdW-DF2": -0.87, "optB88-vdW": -1.08, "spread": "0.32 eV (27%)"}, "vibrations": "calculated", "desorption": {"log10_prefactor_per_second_at_250_C": 18.1, "log10_rate_constant_per_second": {"r²SCAN+rVV10": [4.6, 7.2, 9.0], "rev-vdW-DF2": [8.3, 10.2, 11.5], "optB88-vdW": [5.9, 8.3, 9.8], "spread": [3.7, 3.0, 2.5]}}}, "fastest_reaction_by_r²SCAN+rVV10_at_250_C": {"equation": "Hf(MeCp)₂Me(OMe) → C₁₄H₁₉HfO* + H*, by C–H scission", "doubts": ["Some of these results are doubtful; see the notes after them."], "sort": "scission of one of its C–H bonds", "lengths_at_its_top_Å": {"C–H, parting": 1.7}, "bader_charge_of_the_gas's_atoms_at_its_end_e": -0.62, "barrier_eV": {"r²SCAN+rVV10": 1.13, "rev-vdW-DF2": 1.34, "optB88-vdW": 1.42, "spread": "0.29 eV (26%)"}, "reaction_energy_eV": {"r²SCAN+rVV10": -1.23, "rev-vdW-DF2": -0.53, "optB88-vdW": -0.6, "spread": "0.70 eV (57%)"}, "vibrations": "calculated", "log10_prefactor_per_second_at_250_C": 10.9, "notes_on_the_results": {"doubts": ["By r²SCAN+rVV10 at 250 °C its H could return within a second, so its rate holds only if that H is carried off.", "Its reaction energy is that of a lower form of the product, to which no way was calculated."]}}, "log10_rate_of_the_fastest_reaction_per_site_per_second": {"r²SCAN+rVV10": [-1.3, -1.9, -2.1], "rev-vdW-DF2": [-7.6, -6.8, -6.2], "optB88-vdW": [-6.1, -5.6, -5.2], "spread": [6.3, 4.9, 4.1]}, "other_reactions": [{"equation": "Hf(MeCp)₂Me(OMe) → Hf(MeCp)₂(OMe)* + Me*", "doubts": ["Some of these results are doubtful; see the notes after them."], "r²SCAN+rVV10": {"reaction_energy_eV": -1.2}, "notes_on_the_results": {"doubts": ["Its top is a constrained structure, and no saddle.", "At 250 °C its product mostly falls back."]}}]}, "H-terminated SiC": {"cell": "0.98 nm², 120 atoms before the gas, 1×1 k-points and 540 eV", "whole_molecule": {"held_by": "no bond or hydrogen bond, going by distances", "shortest_distances_Å": {"its H to the face's H": 2.17}, "bader_charge_of_the_bound_molecule_e": -0.02, "binding_energy_eV": {"r²SCAN+rVV10": -0.6, "rev-vdW-DF2": -0.59, "optB88-vdW": -0.85, "HSE06-D3(BJ)": -0.82, "ωB97M-V": -0.78, "spread": "0.26 eV (43%)"}, "vibrations": "calculated", "desorption": {"log10_rate_constant_per_second": {"r²SCAN+rVV10": [12.0, "at once", "at once"], "rev-vdW-DF2": [12.1, "at once", "at once"], "optB88-vdW": [9.0, 10.8, 11.9], "HSE06-D3(BJ)": [9.4, 11.1, 12.2], "ωB97M-V": [9.9, 11.5, 12.5], "spread": [3.1, null, null]}}}, "fastest_reaction_by_r²SCAN+rVV10_at_250_C": {"equation": "Si–H* + Hf(MeCp)₂Me(OMe) → Si–Me* + HfH(MeCp)₂(OMe)", "doubts": ["Its top is the highest structure on the lowest way through all that DFT's search calculated, and may be no true saddle.", "Some of these results are doubtful; see the notes after them."], "sort": "a swap of its Me for the hydrogen of the face's Si–H", "lengths_at_its_top_Å": {"Si–H, parting": 2.4, "Si–C, forming": 1.92, "Hf–H, forming": 2.76}, "barrier_eV": {"r²SCAN+rVV10": 2.08, "rev-vdW-DF2": 2.09, "optB88-vdW": 2.16, "HSE06-D3(BJ)": 1.93, "ωB97M-V": 2.05, "spread": "0.23 eV (11%)"}, "reaction_energy_with_the_by_product_in_the_gas_eV": {"r²SCAN+rVV10": -0.28, "rev-vdW-DF2": -0.27, "optB88-vdW": -0.26, "HSE06-D3(BJ)": -0.36, "ωB97M-V": -0.33, "spread": "0.10 eV (36%)"}, "desorption_barrier_of_the_by_product_eV": {"r²SCAN+rVV10": 0.69, "rev-vdW-DF2": 0.67, "optB88-vdW": 0.94, "HSE06-D3(BJ)": 0.9, "ωB97M-V": 0.86, "spread": "0.27 eV (39%)"}, "vibrations": "calculated and estimated", "log10_prefactor_per_second_at_250_C": 10.1, "notes_on_the_results": {"doubts": ["An approximate top stands in for its transition state, so its rate is rough."]}}, "log10_rate_of_the_fastest_reaction_per_site_per_second": {"r²SCAN+rVV10": [-22.5, -19.0, -16.6], "rev-vdW-DF2": [-22.8, -19.2, -16.6], "optB88-vdW": [-20.6, -17.4, -15.0], "HSE06-D3(BJ)": [-18.2, -15.5, -13.7], "ωB97M-V": [-20.2, -17.1, -15.0], "spread": [4.6, 3.7, 2.9]}, "other_reactions": [{"equation": "Si–H* + Hf(MeCp)₂Me(OMe) → Si–Hf(MeCp)₂(OMe)* + CH₄", "doubts": ["Some of these results are doubtful; see the notes after them."], "r²SCAN+rVV10": {"reaction_energy_with_the_by_product_in_the_gas_eV": 0.31}, "notes_on_the_results": {"doubts": ["Another proposed path, which might be lower, came to nothing in DFT."]}}, {"equation": "Si–H* + Hf(MeCp)₂Me(OMe) → Si–OMe* + HfH(MeCp)₂Me", "r²SCAN+rVV10": {"reaction_energy_with_the_by_product_in_the_gas_eV": 0.49}, "notes_on_the_results": {"doubts": ["A path with a saddle 0.21 eV lower was passed over, for its poorer product or its other stages."]}}]}}, "comparison": {"about": "These are calculated steps on ideal slabs, and no forecast of whether or where a film grows, even where the methods agree. A rule that we built on such steps called 22 of 50 published cases of selective deposition rightly (44%), where always saying “no selectivity” gets 25. What follows comes from the same states as the rates above. The precursor's uptake is how often an empty site gains it for at least a second. Where the bound molecule stays that long, every collision is assumed to count, less any that a calculated saddle before that state turns back. Otherwise it's the collisions times the chance of its likeliest reaction that leaves its central atom there. It has a range where a product can fall back or carry that atom off, or where the whole molecule, if it ignored its neighbours, would fill most sites but leaves within a second, as the further step that uses that state up takes a second or no time. Where r²SCAN+rVV10 has a by-product leave within that second, its calculated exit is the further step, and gives no range.", "log10_of_the_precursor's_uptake_on_Cu(111)_over_that_on_H-terminated SiC": {"r²SCAN+rVV10": ["21.4 to 28.6", "17.2 to 23.6", "15.4 to 19.7"], "rev-vdW-DF2": ["15.7 to 23.9", "12.5 to 19.2", "10.4 to 16.0"], "optB88-vdW": ["14.8 to 23.0", "11.8 to 18.4", "9.8 to 15.3"], "spread": [6.6, 5.4, 5.6]}, "at_250_C": "By r²SCAN+rVV10, on Cu(111) the precursor is taken up by reacting (Hf(MeCp)₂Me(OMe) → C₁₄H₁₉HfO* + H*, by C–H scission), at about 10^-2 s⁻¹, or at very roughly 10^3 s⁻¹ if the product of another path (Hf(MeCp)₂Me(OMe) → Hf(MeCp)₂(OMe)* + Me*), which can fall back, is used up at once. On Cu(111) that holds only if the H that it loses doesn't return. On H-terminated SiC the precursor is taken up by reacting (Si–H* + Hf(MeCp)₂Me(OMe) → Si–Hf(MeCp)₂(OMe)* + CH₄), at under 10^-10 s⁻¹. On H-terminated SiC that reaction may have an easier way than the one that is given, so the rate may be too low. Its calculated uptake is at least tenfold faster on Cu(111) by all 3 methods."}, "run_times": {"about": "Measured hours of all the calculations that this pair draws on, most of which other records share. A card is a GPU.", "programs": ["dft", "dft", "PET-MAD-S 1.6.0", "dft-python", "simple-dftd3 1.7"], "r²SCAN+rVV10": {"core_hours": 1883.13}, "rev-vdW-DF2": {"core_hours": 74.34}, "optB88-vdW": {"core_hours": 66.1}, "HSE06-D3(BJ)": {"core_hours": 24.47}, "ωB97M-V": {"core_hours": 40.97, "card_hours": 0.01}, "searches, and other runs": {"core_hours": 378.08, "card_hours": 0.14}}}